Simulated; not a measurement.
{"formula": "Tb3Mn2C6", "space_group": "P6_3/m", "property": "shifts of the vibrations at Γ with pressure", "method": {"name": "harmonic modes at Γ, from force constants by displacements in r²SCAN, in cells with 2% less and more volume, with the shape and atoms relaxed, in the same magnetic order", "program": "Our DFT code, with our own scripts for the modes and their slopes", "known_error": "In our only test on a metal, Sb, the slope was nearly twice the measured one, while in 14 insulators without moments, half of 62 measured slopes, all under 10 cm⁻¹ per GPa, were met within 0.4."}, "notes": ["A Grüneisen parameter is −d ln ν/d ln V, and a slope is that times the frequency over the bulk modulus, both at zero pressure and 0 K.", "In our tests, two codes' Grüneisen parameters differed by up to 0.15 for lines above 170 cm⁻¹, and mostly by up to 0.4 for those from 90 to 150, and none under 90 was compared. For a line near 90 cm⁻¹ that pressure softens fast, they were −5.9 and −4.4.", "In our tests on 20 non-magnetic metals in r²SCAN, 1.5 times the k-points along each axis changed the highest line's Grüneisen parameter by 3% or less in 18, and by 10 and 14% in the other two.", "The k-points can move a metal's low modes far: in our tests a denser mesh raised one by half in one metal, and made a large imaginary one real in another.", "Our tests of these vibrations against measurement had no crystal with a partly filled 4f shell in the core.", "The remaining notes are on the crystal's structure and ground state.", "Tb is calculated as trivalent, with its 4f electrons held in the core, so their moment and levels are left out. Its PAW file is pslibrary's, regenerated with an added f projector that was set by agreement with VASP.", "r²SCAN can give a metal moments that are too large, or that the real one lacks, and can choose the wrong order."], "caution": "Some of these results are doubtful; see the notes after them.", "structure": {"cell": {"a": 8.113, "c": 5}, "sites": [["Tb", "6h", 0.3802, 0.0643, 0.25], ["Mn", "2b", 0, 0, 0], ["Mn", "2c", "1/3", "2/3", 0.25], ["C", "6h", 0.035, 0.8063, 0.25], ["C", "6h", 0.1367, 0.7147, 0.25]], "relaxed_in": "r²SCAN", "starting_structure": "a calculated one from the Materials Project"}, "values": {"highest_mode_slope_cm-1_per_GPa": 6.8, "highest_mode_gruneisen_parameter": 0.7, "least_gruneisen_parameter_of_modes_from_50_cm-1": 0.38, "modes": [{"frequency_cm-1": 89, "symmetry": "E2u", "allowed_in": "neither Raman nor infrared", "gruneisen_parameter": 1.2, "slope_cm-1_per_GPa": 0.7, "kinetic_energy_and_motion": "Tb 94%"}, {"frequency_cm-1": 97, "symmetry": "Ag", "allowed_in": "Raman", "gruneisen_parameter": 2.2, "slope_cm-1_per_GPa": 1.5, "kinetic_energy_and_motion": "Tb 97%"}, {"frequency_cm-1": 99, "symmetry": "E1g", "allowed_in": "Raman", "gruneisen_parameter": 1.4, "slope_cm-1_per_GPa": 1.0, "kinetic_energy_and_motion": "Tb 94%"}, {"frequency_cm-1": 106, "symmetry": "E2g", "allowed_in": "Raman", "gruneisen_parameter": 0.8, "slope_cm-1_per_GPa": 0.6, "kinetic_energy_and_motion": "Tb 95%"}, {"frequency_cm-1": 111, "symmetry": "Bu", "allowed_in": "neither Raman nor infrared", "gruneisen_parameter": 1.4, "slope_cm-1_per_GPa": 1.1, "kinetic_energy_and_motion": "Tb 100%"}, {"frequency_cm-1": 116, "symmetry": "Bg", "allowed_in": "neither Raman nor infrared", "gruneisen_parameter": 1.1, "slope_cm-1_per_GPa": 0.9, "kinetic_energy_and_motion": "Tb 89%"}, {"frequency_cm-1": 117, "symmetry": "E1u", "allowed_in": "infrared", "gruneisen_parameter": 1.5, "slope_cm-1_per_GPa": 1.2, "kinetic_energy_and_motion": "Tb 97%"}, {"frequency_cm-1": 130, "symmetry": "Au", "allowed_in": "infrared", "gruneisen_parameter": 2.1, "slope_cm-1_per_GPa": 1.9, "kinetic_energy_and_motion": "Mn 84%"}, {"frequency_cm-1": 131, "symmetry": "E2g", "allowed_in": "Raman", "gruneisen_parameter": 1.5, "slope_cm-1_per_GPa": 1.4, "kinetic_energy_and_motion": "Tb 96%"}, {"frequency_cm-1": 132, "symmetry": "Bu", "allowed_in": "neither Raman nor infrared", "gruneisen_parameter": 1.1, "slope_cm-1_per_GPa": 1.0, "kinetic_energy_and_motion": "Tb 98%"}, {"frequency_cm-1": 135, "symmetry": "Ag", "allowed_in": "Raman", "gruneisen_parameter": 1.2, "slope_cm-1_per_GPa": 1.1, "kinetic_energy_and_motion": "Tb 100%"}, {"frequency_cm-1": 166, "symmetry": "Bg", "allowed_in": "neither Raman nor infrared", "gruneisen_parameter": 1.0, "slope_cm-1_per_GPa": 1.2, "kinetic_energy_and_motion": "Mn 90%"}, {"frequency_cm-1": 170, "symmetry": "Au", "allowed_in": "infrared", "gruneisen_parameter": 1.03, "slope_cm-1_per_GPa": 1.2, "kinetic_energy_and_motion": "Mn 87%"}, {"frequency_cm-1": 183, "symmetry": "E1u", "allowed_in": "infrared", "gruneisen_parameter": 0.67, "slope_cm-1_per_GPa": 0.9, "kinetic_energy_and_motion": "Mn 51%, C 25%, Tb 24%"}, {"frequency_cm-1": 199, "symmetry": "E2u", "allowed_in": "neither Raman nor infrared", "gruneisen_parameter": 2.27, "slope_cm-1_per_GPa": 3.2, "kinetic_energy_and_motion": "Mn 95%"}, {"frequency_cm-1": 214, "symmetry": "E2g", "allowed_in": "Raman", "gruneisen_parameter": 1.85, "slope_cm-1_per_GPa": 2.8, "kinetic_energy_and_motion": "Mn 57%, C 37%"}, {"frequency_cm-1": 262, "symmetry": "Au", "allowed_in": "infrared", "gruneisen_parameter": 2.99, "slope_cm-1_per_GPa": 5.5, "kinetic_energy_and_motion": "C 87%; shifts C₂ groups"}, {"frequency_cm-1": 266, "symmetry": "E1u", "allowed_in": "infrared", "gruneisen_parameter": 1.81, "slope_cm-1_per_GPa": 3.4, "kinetic_energy_and_motion": "Mn 83%"}, {"frequency_cm-1": 289, "symmetry": "E1g", "allowed_in": "Raman", "gruneisen_parameter": 2.77, "slope_cm-1_per_GPa": 5.7, "kinetic_energy_and_motion": "C 96%; shifts C₂ groups"}, {"frequency_cm-1": 341, "symmetry": "Bu", "allowed_in": "neither Raman nor infrared", "gruneisen_parameter": 1.77, "slope_cm-1_per_GPa": 4.3, "kinetic_energy_and_motion": "Mn 87%; stretches Mn–C"}, {"frequency_cm-1": 379, "symmetry": "Ag", "allowed_in": "Raman", "gruneisen_parameter": 2.3, "slope_cm-1_per_GPa": 6.2, "kinetic_energy_and_motion": "C 98%; shifts C₂ groups"}, {"frequency_cm-1": 398, "symmetry": "E2u", "allowed_in": "neither Raman nor infrared", "gruneisen_parameter": 1.28, "slope_cm-1_per_GPa": 3.6, "kinetic_energy_and_motion": "C 96%; shifts C₂ groups"}, {"frequency_cm-1": 403, "symmetry": "E1u", "allowed_in": "infrared", "gruneisen_parameter": 1.16, "slope_cm-1_per_GPa": 3.3, "kinetic_energy_and_motion": "C 85%; shifts C₂ groups"}, {"frequency_cm-1": 405, "symmetry": "Bg", "allowed_in": "neither Raman nor infrared", "gruneisen_parameter": 2.14, "slope_cm-1_per_GPa": 6.1, "kinetic_energy_and_motion": "C 98%; shifts C₂ groups"}, {"frequency_cm-1": 417, "symmetry": "Bu", "allowed_in": "neither Raman nor infrared", "gruneisen_parameter": 0.95, "slope_cm-1_per_GPa": 2.8, "kinetic_energy_and_motion": "C 98%; shifts C₂ groups"}, {"frequency_cm-1": 424, "symmetry": "E2g", "allowed_in": "Raman", "gruneisen_parameter": 1.48, "slope_cm-1_per_GPa": 4.4, "kinetic_energy_and_motion": "C 89%; shifts C₂ groups"}, {"frequency_cm-1": 437, "symmetry": "Bu", "allowed_in": "neither Raman nor infrared", "gruneisen_parameter": 0.79, "slope_cm-1_per_GPa": 2.4, "kinetic_energy_and_motion": "C 87%; turns C₂ groups"}, {"frequency_cm-1": 439, "symmetry": "Ag", "allowed_in": "Raman", "gruneisen_parameter": 0.48, "slope_cm-1_per_GPa": 1.5, "kinetic_energy_and_motion": "C 99%; turns C₂ groups"}, {"frequency_cm-1": 482, "symmetry": "E2g", "allowed_in": "Raman", "gruneisen_parameter": 0.44, "slope_cm-1_per_GPa": 1.5, "kinetic_energy_and_motion": "C 90%; turns C₂ groups"}, {"frequency_cm-1": 486, "symmetry": "E1u", "allowed_in": "infrared", "gruneisen_parameter": 0.38, "slope_cm-1_per_GPa": 1.3, "kinetic_energy_and_motion": "C 87%; turns C₂ groups"}, {"frequency_cm-1": 527, "symmetry": "E1g", "allowed_in": "Raman", "gruneisen_parameter": 1.04, "slope_cm-1_per_GPa": 3.9, "kinetic_energy_and_motion": "C 98%; turns C₂ groups"}, {"frequency_cm-1": 537, "symmetry": "E2u", "allowed_in": "neither Raman nor infrared", "gruneisen_parameter": 0.93, "slope_cm-1_per_GPa": 3.5, "kinetic_energy_and_motion": "C 98%; turns C₂ groups"}, {"frequency_cm-1": 539, "symmetry": "Ag", "allowed_in": "Raman", "gruneisen_parameter": 1.37, "slope_cm-1_per_GPa": 5.2, "kinetic_energy_and_motion": "C 100%; shifts C₂ groups"}, {"frequency_cm-1": 563, "symmetry": "Bu", "allowed_in": "neither Raman nor infrared", "gruneisen_parameter": 1.03, "slope_cm-1_per_GPa": 4.1, "kinetic_energy_and_motion": "C 99%; shifts C₂ groups"}, {"frequency_cm-1": 569, "symmetry": "Au", "allowed_in": "infrared", "gruneisen_parameter": 1.03, "slope_cm-1_per_GPa": 4.1, "kinetic_energy_and_motion": "C 95%; turns C₂ groups"}, {"frequency_cm-1": 586, "symmetry": "Bg", "allowed_in": "neither Raman nor infrared", "gruneisen_parameter": 0.98, "slope_cm-1_per_GPa": 4.1, "kinetic_energy_and_motion": "C 96%; turns C₂ groups"}, {"frequency_cm-1": 625, "symmetry": "E1u", "allowed_in": "infrared", "gruneisen_parameter": 1.1, "slope_cm-1_per_GPa": 4.9, "kinetic_energy_and_motion": "C 78%, Mn 22%; shifts C₂ groups"}, {"frequency_cm-1": 634, "symmetry": "E2g", "allowed_in": "Raman", "gruneisen_parameter": 1.09, "slope_cm-1_per_GPa": 4.9, "kinetic_energy_and_motion": "C 79%, Mn 21%; shifts C₂ groups"}, {"frequency_cm-1": 1320, "symmetry": "E2g", "allowed_in": "Raman", "gruneisen_parameter": 0.64, "slope_cm-1_per_GPa": 6.0, "kinetic_energy_and_motion": "C 100%; stretches C–C"}, {"frequency_cm-1": 1335, "symmetry": "E1u", "allowed_in": "infrared", "gruneisen_parameter": 0.57, "slope_cm-1_per_GPa": 5.4, "kinetic_energy_and_motion": "C 100%; stretches C–C"}, {"frequency_cm-1": 1344, "symmetry": "Bu", "allowed_in": "neither Raman nor infrared", "gruneisen_parameter": 0.65, "slope_cm-1_per_GPa": 6.1, "kinetic_energy_and_motion": "C 100%; stretches C–C"}, {"frequency_cm-1": 1361, "symmetry": "Ag", "allowed_in": "Raman", "gruneisen_parameter": 0.7, "slope_cm-1_per_GPa": 6.8, "kinetic_energy_and_motion": "C 100%; stretches C–C"}], "bulk_modulus_GPa": 142, "percent_change_of_axes_for_1_percent_of_volume": {"a": 0.32, "c": 0.36}}, "ground_state": {"method": "r²SCAN", "program": "our DFT code", "energy_above_hull_meV_per_atom": 13, "magnetic_order_without_4f_moments": "ferromagnetic"}, "notes_on_the_results": {"notes": ["If it's really a metal, free electrons largely hide the infrared lines.", "A separate calculation of its harmonic spectrum, by frozen waves, found no imaginary mode at its own wavevectors."]}, "run_times": {"this_property": ["Our DFT code, r²SCAN relaxation in a fixed cell, 5 runs (22 atoms, 360 k-points, spin-polarised): from 43 s (2 steps) to 88 s (5 steps) on 16 vCPUs (AMD EPYC), summing to 5.0 min.", "Our DFT code, r²SCAN finite-difference Γ-point phonons with their ground state, 3 runs (22 atoms, 360 k-points, spin-polarised): 39 to 55 min each on 16 vCPUs (Intel Xeon), summing to 2.4 h.", "Together these used 39 vCPU-hours."]}}